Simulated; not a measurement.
{"property": "XPS core-level shifts at a defect", "host": "4H-SiC", "formula": "SiC", "space_group": "P6_3mc", "defect": "Ca on a site of Si", "symbol": "Ca_Si(-2)", "charge": -2, "series": ["Core-level shifts of the host's atoms around a guest on a site of Si in 4H-SiC"], "method": "Every value is calculated by DFT, and not measured, in the plane-wave PAW program VASP 6.6.1. The cell has 160 sites, on a lattice from r²SCAN in our DFT code, with one mean-value k-point, a cutoff of 410 eV and the PAW files C, Ca_sv and Si_GW. The start is the lowest state of this charge in an earlier search of many sites, shapes and spins, in r²SCAN and HSE06. Its relaxation is in the meta-GGA r²SCAN, as a closed shell. That state's bonds, charges and core levels are used to choose at most three atoms, within 5.5 Å of the defect. On that structure, r²SCAN, the screened hybrid HSE06 and the GGA PBEsol give each one's binding energy as the difference of two total energies (ΔSCF), without and with a whole core hole. Its electron leaves the cell, the valence electrons relax, and the atoms and the other core electrons are held. The hole has no spin, and there is no spin–orbit coupling. Such an energy holds a constant of the PAW file, so only its shift is given, from a reference in the same supercell. Our own code aligns each cell with the perfect one by its far atoms' core levels, and takes out the potential of a charged defect's images, as Kumagai and Oba's point charges (Phys. Rev. B 89, 195205) in the crystal's calculated static permittivity. Bader charges are from critic2, with the smooth valence density summed in the whole density's basins, so they can differ from all-electron ones. The warm-ups start from neutral atoms' density, which in a charged cell draws a harmless warning from VASP's mixer (BRMIX).", "definitions": "A positive shift is to a higher binding energy. It's that between two peaks of one sample, with one Fermi level, in the limit of few defects. A defect that moves the Fermi level also moves all the peaks together, which isn't counted. A charged defect's own potential is counted, with no screening by free carriers or by a nearby defect of the other sign. The initial-state part is from the Kohn–Sham core level in the ground state, and the screening part is the rest, which is negative where the electrons screen the hole better than at the reference. The final state is the one that an SCF with a closed shell reached, and there are no satellites, widths or intensities. Few atoms lie beside a dilute defect, so a shift doesn't show that its peak could be seen. A small v is a vacancy.", "lab_check": "This method missed its lab check, whose mark was a mean miss of 25%. On 36 shifts of a host's atom with one or two known bonds changed, r²SCAN's mean miss was 0.63 eV, or 56% of the measured shifts' mean size (59% in HSE06 and 52% in PBEsol). Of the 34 that were measured at 0.3 eV or more, it gave 33 the right sign and 1 almost no shift, but it gave the smaller shift of Si–H in silicon the wrong sign. All are lines of O, C, Si, Ge or As, so no metal's line was checked, and none was measured at a lone defect in a bulk crystal. They are of the same bond at a surface, at an interface or in a film, where its strain, screening and charge differ. Our shift was too large in 13 of the 14 where our defect was charged (mostly O–H), and too small in 15 of the 22 where it was neutral. On 6 shifts between two forms of a guest, mostly in heavily doped or implanted samples, r²SCAN's mean miss was 2.55 eV (89%), with every sign right. Most of that miss is from two shifts in SiO₂ between forms of opposite charge, which it made about 2.5 times too large.", "known_error": "In our tests in r²SCAN, a cell about twice as large moved 35 shifts at 16 charged defects by a mean 0.02 eV (1.5% of their mean size) and at most 0.08, and 12 shifts at 6 neutral ones by a mean 0.04 eV (6%) and at most 0.15, at a deep defect in silicon. A cutoff of 600 eV with harder PAW files for the light elements moved 20 shifts by a mean 0.01 eV (0.7%). Like atoms' core levels in the perfect cells differ by up to 0.04 eV, and mostly by under 0.01, so a shift of under 0.1 eV means little. Searching 47 defects again, with three times the random moves, found a state that was over 0.1 eV lower at 5 of their 154 stable charges (3%), all in oxides.", "notes": ["Ca's own line isn't given, as this defect is the reference for Ca's other forms in this crystal.", "In our tests on a few gas molecules, the frozen core of this PAW file for Si made Si 2p shifts about 10% larger than all-electron ΔSCF's in PySCF with bonds to F or Cl, and about 20% with bonds to O."], "lines": [{"line": "C 1s", "atom": "C2", "which": "the C whose bonds the defect changes most, or one of several such, which is on or near a site of its own, 2.2 Å from the nearest part of the defect", "neighbours_in_r²SCAN": "3 Si at 1.79 to 1.80 Å and 1 Ca at 2.24 Å", "Bader_charge_in_r²SCAN_e": -2.7, "against": "the line of C on the same kind of site in the perfect crystal", "shift_eV": {"r²SCAN": -2.26, "HSE06": -2.29, "PBEsol": -2.14}, "shift_from_the_mean_line_of_all_its_sites_eV": {"r²SCAN": -2.29, "HSE06": -2.32, "PBEsol": -2.17}, "agreement_between_methods": "The three methods agree on the sign. They span 0.15 eV, or 7% of their mean size.", "parts_in_r²SCAN_eV": {"initial_state": -2.22, "screening": -0.04}, "alignment_and_images_included_in_r²SCAN_eV": -0.65, "reference_sites_in_r²SCAN": [{"is_this_atom's": true, "share": 0.5, "neighbours": "4 Si at 1.88 to 1.90 Å", "Bader_charge_e": -2.73, "shift_from_the_mean_eV": -0.03}, {"share": 0.5, "neighbours": "4 Si at 1.89 Å", "Bader_charge_e": -2.73, "shift_from_the_mean_eV": 0.03}]}, {"line": "Si 2p", "atom": "Si8", "which": "of the Si at and around the defect, the one with the largest initial-state shift, which is on or near a site of its own, 3.1 Å from the nearest part of the defect", "neighbours_in_r²SCAN": "4 C at 1.79 to 1.93 Å", "Bader_charge_in_r²SCAN_e": 2.74, "against": "the line of Si on the same kind of site in the perfect crystal", "shift_eV": {"r²SCAN": -1.02, "HSE06": -1.02, "PBEsol": -0.99}, "shift_from_the_mean_line_of_all_its_sites_eV": {"r²SCAN": -1.0, "HSE06": -1.0, "PBEsol": -0.97}, "agreement_between_methods": "The three methods agree on the sign. They span 0.03 eV, or 3% of their mean size.", "parts_in_r²SCAN_eV": {"initial_state": -1.02, "screening": 0.0}, "alignment_and_images_included_in_r²SCAN_eV": -0.63, "reference_sites_in_r²SCAN": [{"share": 0.5, "neighbours": "4 C at 1.88 to 1.89 Å", "Bader_charge_e": 2.74, "shift_from_the_mean_eV": -0.02}, {"is_this_atom's": true, "share": 0.5, "neighbours": "4 C at 1.89 to 1.90 Å", "Bader_charge_e": 2.73, "shift_from_the_mean_eV": 0.02}]}], "structure_in_r²SCAN": {"shape": "One Ca lies on a 4-fold site of Si, with 4 C at 2.24 to 2.27 Å. The site of Si that holds Ca is of kind 1 of 2, which has 4 C at 1.88 to 1.89 Å in the perfect crystal.", "largest_force_eV_per_Å": 0.02, "triplet_above_the_closed_shell_at_this_structure_and_k_point_eV": 2.24, "nearest_and_most_shifted_atoms": {"columns": "atom, x, y and z (Å from the defect's middle), Bader charge (e), and initial-state shift (eV; C 1s and Si 2p) from its own site in the perfect crystal, or for one of the defect's own atoms from its reference", "rows": ["Ca1 0.000 0.000 0.000 +1.31 –", "C2 -1.851 1.055 -0.678 -2.70 -2.22", "C3 -0.011 -2.130 -0.679 -2.69 -2.21", "C4 1.852 1.070 -0.679 -2.70 -2.19", "C5 -0.005 0.000 2.271 -2.70 -2.05", "C6 -0.005 0.000 -3.025 -2.72 -0.57", "Si7 1.591 0.921 -2.448 +2.74 -1.01", "Si8 -0.007 -1.840 -2.449 +2.74 -1.02", "Si9 -1.600 0.916 -2.448 +2.73 -1.02", "Si10 1.524 -2.706 0.054 +2.75 -0.97", "Si11 -1.585 2.673 0.053 +2.75 -0.97", "Si12 1.582 2.685 0.055 +2.75 -0.95", "Si13 3.117 0.030 0.056 +2.75 -0.94", "Si14 -1.541 -2.717 0.051 +2.75 -0.95", "Si15 -3.126 0.025 0.049 +2.75 -0.95", "Si16 1.525 -0.882 2.636 +2.73 -0.89"]}, "primitive_cell_Å": ["3.0779 0.0000 0.0000", "-1.5390 2.6655 0.0000", "0.0000 0.0000 10.0772"], "supercell_matrix": [[0, 4, 0], [2, -1, -1], [-5, -2, 0]], "nearest_image_Å": 12.3}, "run_times": ["r²SCAN relaxation in VASP, with core levels and a triplet's single point (160 atoms): 505 s on 16 vCPUs (AMD EPYC).", "r²SCAN relaxation of the perfect cell in VASP, with core levels and Bader charges (160 atoms): 369 s on 16 vCPUs (AMD EPYC).", "r²SCAN single point in VASP, and its Bader charges in critic2, 2 runs (160 atoms): 148 to 228 s each on 16 vCPUs (AMD EPYC).", "r²SCAN single points without a core hole and with each, in VASP, from a semilocal warm-up, 3 runs (160 atoms): 358 to 752 s each on 16 vCPUs (AMD EPYC, Intel Xeon).", "HSE06 single point without a core hole, in VASP, from a semilocal warm-up, 2 runs (160 atoms): 560 to 651 s each on 16 vCPUs (AMD EPYC).", "HSE06 single point with a core hole, in VASP, from a semilocal warm-up, 6 runs (160 atoms): 397 to 755 s each on 16 vCPUs (AMD EPYC).", "PBEsol single points without a core hole and with each, in VASP, from a semilocal warm-up, 3 runs (160 atoms): 148 to 249 s each on 16 vCPUs (AMD EPYC).", "PBEsol single point without a core hole, in VASP, from a semilocal warm-up (160 atoms): 72 s on 16 vCPUs (AMD EPYC)."]}